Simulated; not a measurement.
{"formula": "La2W3O12", "space_group": "C2/c", "property": "lattice thermal conductivity", "of": {"temperature_K": 300}, "method": {"name": "the phonons' Boltzmann equation with three-phonon, four-phonon and isotope scattering, and wave-like tunnelling between branches, on forces from r²SCAN", "program": "The DFT code, phono3py 4.13 and FourPhonon 1.3, with our own scripts for the force constants", "known_error": "In our test of r²SCAN near 300 K on 44 crystals that are bonded in three dimensions, it lay typically 13% above single crystals' measured values and 50% above polycrystals', and one in ten was off by a factor of 2."}, "notes": ["The crystal is taken as perfectly ordered, and any mixing of its elements on one kind of site, as in a solid solution, would usually lower the conductivity, and greatly if their masses differ widely.", "The conductivity is a mean over directions, for the perfect lattice as it is at 0 K, whether or not that survives to this temperature.", "The force constants were fitted to the forces in 70 randomly displaced supercells, with Born charges found by perturbation theory with r²SCAN.", "The strongest bonds set the cubic forces' share, which says little of a loosely held atom.", "The carriers' medians are weighted by the heat that each mode carries, and that of the free path needn't be the product of the other two. These medians follow whichever modes still carry the heat, so more scattering can raise them.", "Branches are counted from the lowest at each wavevector.", "The phonons' mesh has 90 wavevectors, and a listed mode's share of the heat is that of all its equivalent wavevectors together. The modes nearest Γ also stand for the longer waves that the mesh misses, so their shares, and those of the lowest frequencies, depend on the mesh.", "Tunnelling between branches is in the conductivity, and is left out of the shares of the heat and of the medians. Tunnelling isn't calculated again for any figure in grains, with one isotope or without four-phonon scattering.", "The grains' walls are taken to scatter every phonon.", "Wavevectors q are in the reciprocal axes of the conventional cell.", "The values leave out spin–orbit coupling.", "The remaining notes are on the crystal's structure and ground state.", "In a wide-gap oxide of Ti, V, Nb, Ta, Mo or W, the gap in r²SCAN is typically 0 to 15% below the measured edge of absorption, by our tests."], "values": {"conductivity_W_per_m_K": 1.7, "conductivity_by_axis_W_per_m_K": {"a": 1.9, "b": 1.7, "c": 1.5}, "isotopically_pure_conductivity_W_per_m_K": 1.7, "conductivity_in_100_nm_grains_W_per_m_K": 1.4, "lattice_thermal_diffusivity_mm2_per_s": 0.83, "isochoric_heat_capacity_MJ_per_m3_K": 2.05, "heat_carriers": {"median_free_path_nm": 18, "median_speed_km_per_s": 1.9, "median_lifetime_ps": 8.6, "percent_of_heat_capacity_that_carries_half_the_heat": 0.84}, "frequency_below_which_heat_is_carried_cm-1": {"50%": 39, "90%": 256}, "percent_of_heat_by_frequency_cm-1": {"0 to 100": 80, "100 to 200": 8, "200 to 300": 2, "300 to 400": 2, "400 to 500": 2, "500 to 600": 0, "600 to 700": 2, "over 700": 4}, "percent_of_heat_by_branch": {"1": 21, "2": 27, "3": 13, "4": 4, "5": 7, "6": 2, "7 to 102": 26}, "modes_that_carry_the_most_heat": [{"branch": 2, "at": "q = (1/5, 0, 0)", "equivalent_wavevectors": 2, "frequency_cm-1": 21, "speed_km_per_s": 2.4, "lifetime_ps": 33, "percent_of_heat": 4.0}, {"branch": 2, "at": "q = (1/5, 1/3, 0)", "equivalent_wavevectors": 4, "frequency_cm-1": 30, "speed_km_per_s": 2.2, "lifetime_ps": 19, "percent_of_heat": 3.7}, {"branch": 2, "at": "q = (0, 1/3, 0)", "equivalent_wavevectors": 2, "frequency_cm-1": 24, "speed_km_per_s": 2.4, "lifetime_ps": 25, "percent_of_heat": 3.7}, {"branch": 3, "at": "q = (1/5, 0, 0)", "equivalent_wavevectors": 2, "frequency_cm-1": 35, "speed_km_per_s": 3.2, "lifetime_ps": 14, "percent_of_heat": 3.3}, {"branch": 2, "at": "q = (0, 0, 1/3)", "equivalent_wavevectors": 2, "frequency_cm-1": 19, "speed_km_per_s": 2.0, "lifetime_ps": 30, "percent_of_heat": 3.2}, {"branch": 1, "at": "q = (1/5, 1/3, 0)", "equivalent_wavevectors": 4, "frequency_cm-1": 27, "speed_km_per_s": 2.2, "lifetime_ps": 15, "percent_of_heat": 3.0}, {"branch": 1, "at": "q = (1/5, 0, 0)", "equivalent_wavevectors": 2, "frequency_cm-1": 19, "speed_km_per_s": 2.5, "lifetime_ps": 23, "percent_of_heat": 3.0}, {"branch": 2, "at": "q = (0, 1/3, 1/3)", "equivalent_wavevectors": 4, "frequency_cm-1": 32, "speed_km_per_s": 2.2, "lifetime_ps": 13, "percent_of_heat": 2.8}], "heat_capacity_weighted_anharmonic_linewidth_percent_of_frequency": 2.9, "cubic_forces_at_classical_thermal_displacements_percent_of_harmonic": 14, "four_phonon_percent_of_heat_carrying_phonons_scattering": 10, "tunnelling_percent_of_conductivity": 21}, "structure": {"cell": {"a": 7.902, "b": 11.846, "c": 11.717, "beta": 109.42}, "sites": [["La", "8f", 0.1816, 0.1264, 0.096], ["W", "4e", 0, 0.8819, 0.25], ["W", "8f", 0.1543, 0.3537, 0.5464], ["O", "8f", 0.0123, 0.0404, 0.8853], ["O", "8f", 0.0685, 0.3001, 0.9617], ["O", "8f", 0.1179, 0.2126, 0.4266], ["O", "8f", 0.1373, 0.4613, 0.4413], ["O", "8f", 0.1909, 0.2043, 0.7803], ["O", "8f", 0.219, 0.4223, 0.69]], "relaxed_in": "r²SCAN", "starting_structure": "a calculated one from the Materials Project"}, "ground_state": {"method": "r²SCAN", "program": "dft", "energy_above_hull_meV_per_atom": 0, "magnetic_order": "none"}, "notes_on_the_results": {"notes": ["The conductivity would be 9% higher without four-phonon scattering, and unchanged in the relaxation-time approximation.", "Our own correction for the longest sound waves, which phono3py's mesh samples poorly, gives 16% of the conductivity.", "A separate calculation of its harmonic spectrum, by frozen waves, found no imaginary mode at its own wavevectors."]}, "run_times": {"this_property": ["Drawing of randomly displaced supercells: 5 s on 4 vCPUs (AMD EPYC).", "r²SCAN single point, 70 runs: from 9 s (136 atoms, 1 k-point) to 47 s (170 atoms, 4 k-points) on 16 vCPUs (AMD EPYC), summing to 23 min.", "r²SCAN single point, 4 runs (102 atoms, 1 k-point): 19 to 20 s each on 4 vCPUs (AMD EPYC), summing to 77 s.", "r²SCAN DFPT permittivity and Born charges with their ground state (34 atoms, 18 k-points, 18-point k-mesh for the density and further k-points of its own for the field's response): 27 s on 16 vCPUs (AMD EPYC).", "phono3py and FourPhonon, phonon Boltzmann transport with three-phonon scattering and randomly sampled four-phonon processes, after a fit of force constants to given forces (34 atoms, 90 three-phonon q-points): 9.0 min on 16 vCPUs (AMD EPYC).", "Together these used 8.6 vCPU-hours."]}}